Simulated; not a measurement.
{"formula": "V6MoFe", "space_group": "Cmmm", "property": "plasma frequency and Fermi velocity", "method": {"name": "r²SCAN", "program": "The DFT code and BoltzTraP2 26.3.1", "known_error": "In our tests on 28 metals, its plasma frequencies missed the measured ones by 13% in the median and were mostly too high, most of all in the magnets Fe and FeSn, at 1.7 and 2.6 times the measured."}, "notes": ["BoltzTraP2 interpolated the bands from 822 irreducible k-points. The sums over the Fermi surface are at 300 K, without spin–orbit coupling. The plasma frequency is Drude's, unscreened. All electrons are taken to have one mean free path λ, which isn't calculated. Correlations that make electrons heavier are left out.", "These are the figures of the magnetic order that is given, and can change much with that order.", "The remaining notes are on the crystal's structure and ground state.", "r²SCAN puts the magnetic metals Cr, Fe and Co too low in energy beside many of their compounds, so one that has been made can seem unstable, most of all where that element is among its competing phases.", "r²SCAN can give a metal moments that are too large, or that the real one lacks, and can choose the wrong order."], "caution": "The crystal's structure or ground state is in some doubt; see the notes after the results.", "structure": {"cell": {"a": 5.921, "b": 8.538, "c": 4.156}, "sites": [["V", "4e", 0.25, 0.25, 0], ["V", "4h", 0.2535, 0, 0.5], ["V", "4j", 0, 0.2525, 0.5], ["Mo", "2a", 0, 0, 0], ["Fe", "2b", 0.5, 0, 0]], "relaxed_in": "r²SCAN", "starting_structure": "a calculated one from the Alexandria database"}, "values": {"plasma_frequency_eV": 5.31, "rms_fermi_velocity_1e5_m_per_s": 3.67, "resistivity_times_mean_free_path_1e-16_ohm_m2": 7.2, "lowest_plasma_frequency_eV": 4.79, "highest_plasma_frequency_eV": 5.91, "resistivity_times_mean_free_path_along_best_axis_1e-16_ohm_m2": 6.12, "resistivity_times_mean_free_path_along_worst_axis_1e-16_ohm_m2": 8.4, "spin_polarisation_of_current_percent": 22}, "ground_state": {"method": "r²SCAN", "program": "dft", "energy_above_hull_meV_per_atom": 32, "magnetic_order": "ferrimagnetic", "kind_of_order_is_decided_in_this_method": false}, "notes_on_the_results": {"notes": ["The plasma frequency is 5.91 eV along a, 5.18 along b and 4.79 along c, with a root mean square of 5.31.", "The resistivity times λ is 6.12 × 10⁻¹⁶ Ω m² along a, 7.45 along b and 8.40 along c, with a harmonic mean of 7.20.", "The mean plasma frequency is 4.14 eV for the majority spin and 3.33 eV for the minority spin, which add in squares. In these sums the two spins have 0.44 and 0.62 states per eV and atom, with root-mean-square velocities of 4.44 and 3.00 × 10⁵ m/s. With one relaxation time, the current's spin polarisation is 22%, in favour of the majority spin.", "The remaining notes are on the crystal's structure and ground state.", "The magnetic order is undecided, since the lowest states are too close to rank with confidence."]}, "run_times": {"this_property": ["r²SCAN single point with band energies, 6 runs (8 atoms, 864 k-points, spin-polarised): from 14 s (bands at 411 k-points) to 41 s (bands at 320 k-points) on 16 vCPUs, summing to 2.8 min.", "BoltzTraP2, band interpolation and Boltzmann transport, 3 runs (8 atoms): from 8 s (18 bands, 128 irreducible k-points) to 17 s (20 bands, 822 irreducible k-points) on 4 vCPUs (AMD EPYC), summing to 37 s.", "Together these used 48 vCPU-minutes."]}}